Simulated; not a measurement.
{"formula": "TiZn5", "space_group": "Immm", "property": "relaxed structure and formation energy", "method": {"name": "r²SCAN", "program": "dft", "known_error": "On alloys and other crystals with few anions or none in our tests, it missed measured formation enthalpies by 0.05 eV per atom and volumes by 1.5% on average. Its competing phases and elements may have used any of our builds. Put on one zero, their energies agreed within 0.13 meV per atom in nine of ten, but about one magnetic run in fifty ended in another state."}, "notes": ["A learned potential took the relaxation's first steps, and DFT finished it. No distortion of lower symmetry was looked for, except any that an order of spins or orbitals brings, so the crystal may be unstable against one.", "The hull is built from a list of measured and predicted phases of these elements, in the same method. Most of those were relaxed by a learned potential and then loosely by DFT, which in a few left the potential's cell as it was.", "In our tests the cohesive energies of 22 transition metals missed by 0.4 eV per atom on average, and a compound carries its elements' errors in proportion.", "The states at the Fermi level are averaged over about 0.1 eV.", "A label such as Zn1 counts that element's sites, in the structure's order.", "The formation energy is relative to ω-Ti (lower in r²SCAN than its usual form) and hcp Zn.", "r²SCAN can give a metal moments that are too large, or that the real one lacks, and can choose the wrong order."], "caution": "Some of these results are doubtful; see the notes after them.", "structure": {"cell": {"a": 4.147, "b": 5.567, "c": 7.724}, "sites": [["Ti", "2a", 0, 0, 0], ["Zn", "2d", 0.5, 0, 0.5], ["Zn", "8l", 0, 0.2497, 0.3361]], "relaxed_in": "r²SCAN", "before_relaxation": {"source": "a calculated one from the Alexandria database", "space_group": "Immm", "cell": {"a": 4.218, "b": 5.597, "c": 7.821}, "sites": [["Ti", "2a", 0, 0, 0], ["Zn", "2d", 0.5, 0, 0.5], ["Zn", "8l", 0, 0.2513, 0.3354]]}}, "values": {"formation_energy_eV_per_atom": -0.099, "energy_above_hull_meV_per_atom": 61, "cohesive_energy_eV_per_atom": 2.11, "band_gap_eV": 0.0, "states_at_fermi_level_per_eV_per_atom": 0.46, "unenhanced_sommerfeld_coefficient_mJ_per_K2_per_mol_of_atoms": 1.09, "density_g_per_cm3": 6.98, "volume_Å3_per_atom": 14.86, "magnetic_order": "antiferromagnetic", "kind_of_order_is_decided_in_this_method": false, "net_moment_μB_per_formula_unit": 0.0, "dimensions_of_bonding": 3, "is_polar": false, "nearest_neighbours_Å": {"Zn–Zn": 2.46, "Ti–Zn": 2.78}, "neighbours": {"Ti": "14 Zn (2 at 2.78, 8 at 2.80 and 4 at 2.95 Å)", "Zn1": "2 Ti at 2.78 Å and 12 Zn (8 at 2.80 and 4 at 2.95 Å)", "Zn2": "8 Zn at 2.46 to 2.95 Å and 3 Ti (2 at 2.80 and 1 at 2.95 Å)"}, "lowest_mixture_of_other_formulas": [{"formula": "Ti5Zn39", "space_group": "C2/m", "share_of_atoms": 0.759, "formation_energy_eV_per_atom": -0.119, "structure_is_by_analogy": true}, {"formula": "TiZn2", "space_group": "P6_3/mmc", "share_of_atoms": 0.241, "formation_energy_eV_per_atom": -0.29, "structure_is_from": "the Materials Project"}], "energy_above_that_mixture_meV_per_atom": 61}, "notes_on_the_results": {"notes": ["Another structure of this formula, one from Alexandria in space group Cmmm, lies 44 meV per atom below the crystal. That structure has a formation energy of −0.143 eV per atom and 14.4 Å³ per atom, and is listed with 6 atoms in its primitive cell. On its own mesh of k-points, that structure's gap is zero in r²SCAN.", "The magnetic order is undecided, since the lowest states are too close to rank with confidence."]}, "run_times": {"relaxation_and_ground_state": ["The learned potential PET-MAD, first guess at the structure, which DFT may not use (6 atoms): 14 s on 4 vCPUs (Intel Xeon).", "r²SCAN single point, 4 runs (6 atoms): from 9 s (576 k-points, spin-polarised, light settings) to 25 s (768 k-points, spin-polarised, light settings) on 4 vCPUs, summing to 55 s.", "r²SCAN single point, 8 runs (spin-polarised): from 5 s (12 atoms, 288 k-points, light settings) to 21 s (24 atoms, 192 k-points, light settings) on 16 vCPUs (AMD EPYC), summing to 73 s.", "r²SCAN relaxation, 2 runs (spin-polarised): 10 s (6 atoms, 576 k-points, 5 steps) and 32 s (12 atoms, 245 k-points, 4 steps) on 16 vCPUs.", "r²SCAN single point with band energies (12 atoms, 576 k-points, bands at 339 k-points, spin-polarised): 42 s on 16 vCPUs (AMD EPYC).", "Together these used 46 vCPU-minutes."]}}